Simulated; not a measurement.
{"formula": "C2H8N4O3", "space_group": "P2_1/c", "property": "effective masses", "method": {"name": "r²SCAN+rVV10 without spin–orbit coupling or phonons, as the bare bands' conductivity masses, averaged over each edge's carriers at 300 K", "program": "The DFT code and BoltzTraP2 26.3.1"}, "notes": ["A carrier's mass is the harmonic mean over directions.", "The distance to the next band is the least at one k-point, among the states within 0.1 eV of the edge.", "Coordinates of k are in the reciprocal axes of the conventional cell.", "The remaining notes are on the crystal's structure and ground state.", "In a crystal of molecules, the gap in r²SCAN+rVV10 was typically 35 to 45% narrower than by G₀W₀ in our tests."], "caution": "Some of these results are doubtful; see the notes after them.", "structure": {"cell": {"a": 8.885, "b": 4.858, "c": 12.971, "beta": 91.72}, "sites": [["C", "4e", 0.1833, -0.0185, 0.2313], ["C", "4e", 0.2406, 0.0238, 0.4825], ["H", "4e", 0.0633, 0.2351, 0.4183], ["H", "4e", 0.0643, 0.7887, 0.8224], ["H", "4e", 0.1265, 0.1532, 0.0417], ["H", "4e", 0.3244, 0.1314, 0.6233], ["H", "4e", 0.3336, 0.6943, 0.4034], ["H", "4e", 0.4124, 0.6557, 0.0679], ["H", "4e", 0.3958, 0.1968, 0.8237], ["H", "4e", 0.4617, 0.508, 0.6687], ["O", "4e", 0.0882, 0.5451, 0.6579], ["O", "4e", 0.3036, 0.1223, 0.2283], ["O", "4e", 0.4553, 0.0793, 0.8716], ["N", "4e", 0.1377, 0.2208, 0.479], ["N", "4e", 0.1494, 0.647, 0.8224], ["N", "4e", 0.2511, 0.6561, 0.9042], ["N", "4e", 0.3371, 0.4976, 0.062]], "relaxed_in": "r²SCAN+rVV10", "starting_structure": "a measured one from the Crystallography Open Database"}, "values": {"electron_mass_mₑ": 3.3, "electron_masses_by_direction_mₑ": {"at 5° from [101]": 2.2, "along b": 3.1, "at 16° from [10−1]": 8.0}, "electron_density_of_states_mass_mₑ": 4.7, "effective_density_of_conduction_states_at_300_K_per_cm3": 2.6e+20, "conduction_bottom_at": "near k = (0.1, 0, 0.46)", "distance_to_the_next_conduction_band_eV": 0.0, "hole_mass_mₑ": 7.1, "hole_masses_by_direction_mₑ": {"along a": 4.6, "along b": 6.7, "normal to the ab plane": 19}, "hole_density_of_states_mass_mₑ": 9.3, "effective_density_of_valence_states_at_300_K_per_cm3": 7.1e+20, "valence_top_at": "near k = (0, 0.41, 0)", "distance_to_the_next_valence_band_eV": 0.0}, "ground_state": {"method": "r²SCAN+rVV10", "program": "dft", "energy_above_hull_meV_per_atom": 78, "magnetic_order": "none"}, "notes_on_the_results": {"notes": ["HSE06 puts the conduction bottom at zone-boundary point k = (0.5, 0, 0), so the electrons' masses may differ from these."], "on_the_method": {"known_error": "We have no test on crystals of molecules or on bands as narrow as its electrons' and holes', whose masses depend strongly on the functional, and whose real carriers often hop as small polarons."}}, "run_times": {"this_property": ["r²SCAN+rVV10 single point with band energies, 7 runs (68 atoms, 24 k-points): from 12 s (bands at 33 k-points) to 82 s (bands at 320 k-points) on 16 vCPUs, summing to 4.2 min.", "BoltzTraP2, band interpolation and Boltzmann transport (68 atoms, 14 bands, 571 irreducible k-points): 17 s on 4 vCPUs (AMD EPYC).", "Together these used 68 vCPU-minutes."]}}